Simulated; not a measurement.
{"material": "amorphous Ta₃₉Zr₃₃Hf₂₈ oxide", "family": "optical oxide films and glasses", "design": {"base": "Hf", "second": "Zr", "second_percent": 33, "third": "Ta", "third_percent": 39, "fourth": null, "fourth_percent": 0}, "nominal_atomic_percent": {"Hf": 8.76, "O": 68.7, "Ta": 12.21, "Zr": 10.33}, "method": "One cell of this glass, which learned potentials quenched from the melt and DFT then relaxed. One cell's values scatter about the glass's. Springs kept the hot anions from pairing. So fast a quench leaves more disorder than a real glass has, and the composition may really crystallise or unmix. VASP then calculated the cells in r²SCAN+rVV10 at one k-point, without spin. A cell counts as relaxed if no force is over 0.15 eV/Å. A learned potential proposes how the ions follow a strain or a field, and directions in which it slides are pinned. That can leave one cell's modulus a fifth too high. The moduli are Voigt's averages, an upper bound. Neighbours are counted within 1.32 times the cation's usual distance to its three nearest anions, and their means are over the cations. The mean bond length averages each kind of bond's median. The formation energy is from the elements' crystals and molecules, whose runs had their own cutoff and k-meshes, with no correction. The electrons' responses are plain r²SCAN's. The spectrum is of independent electrons on a finer mesh, with the empty bands raised by HSE06's shift. Tauc's line is fitted where α is 30,000 to 200,000 per cm, and no gap is given where it ends well below the cells' lowest transitions. The index is at 633 nm, from ε∞ in a finite field, with that spectrum's dispersion.", "check_against_measurements": {"summary": "Against measurements on dense films and bulk glasses of oxides and oxynitrides, this method's mean error, and its root-mean-square error in a change, were: density 1% low and 5% (45 cases); Young's modulus 18% low and 21% (29 cases); index 1% high and 3% (34 cases); dielectric constant κ 3% low and 37% (76 cases); Tauc gap 13% low and 23% (31 cases, and 1 with no value). Over amorphous materials of all sorts, they were 1% high and 2% for 50 bond lengths, and 1% high and 13% for 53 coordination numbers. No formation energy or thermal conductivity was compared.", "properties": {"density": {"bar": "met", "least_change_taken_as_resolved": "12%"}, "Young's modulus": {"bar": "missed, with an error in a change of 21% (23% among films), against a bar of 11% and 64% for predicting no change", "least_change_taken_as_resolved": "26%"}, "refractive index": {"bar": "missed, with an error in a change of 4.1% among films, against a bar of 3.5% and 19% for predicting no change", "least_change_taken_as_resolved": "7%"}, "dielectric constant κ": {"bar": "missed, with an error in a change of 37% (45% among films), against a bar of 15% and 90% for predicting no change", "least_change_taken_as_resolved": "57%"}, "Tauc gap": {"bar": "missed, with an error in a change of 23%, against a bar of 9% and 39% for predicting no change", "least_change_taken_as_resolved": "26%"}, "mean bond length": {"bar": "missed, with an error in a change of 2.7% among films, against a bar of 2% and 22% for predicting no change", "least_change_taken_as_resolved": "4%"}, "mean coordination number": {"bar": "missed, with an error in a change of 13% (15% among films), against a bar of 10% and 69% for predicting no change", "least_change_taken_as_resolved": "17%"}}}, "known_limit": "In the comparison with measurements, five of nine films with much La or Zr had a calculated κ of 1.6 to 1.8 times the measured one, though two of LaLuO₃ had a third too little. So a rise in κ that comes from adding either may not be real.", "atoms_in_the_cell": {"Hf": 8, "O": 66, "Ta": 12, "Zr": 10}, "density_g_per_cm3": 7.832, "mean_coordination": 6.433, "mean_bond_length_angstrom": 2.079, "formation_energy_ev_per_atom": -3.406, "failures": ["It gave no elastic constants. They came out unstable, which this method's noise can cause."], "structure_from_the_learned_potential": {"cubic_cell_side_angstrom": 10.626, "positions_angstrom": {"Hf": [[0.891, 8.319, 10.539], [8.726, 10.352, 9.89], [5.414, 0.413, 8.628], [3.298, 8.277, 2.765], [3.9, 3.305, 0.778], [5.469, 3.277, 6.514], [4.737, 0.196, 4.881], [0.334, 2.082, 9.827]], "O": [[9.05, 3.233, 8.651], [4.724, 9.921, 10.369], [0.6, 5.224, 8.403], [0.515, 2.373, 3.869], [1.953, 7.15, 3.689], [2.149, 2.349, 0.149], [3.52, 2.997, 7.24], [7.348, 0.564, 7.082], [5.318, 6.744, 9.309], [4.359, 4.368, 5.225], [1.708, 4.769, 5.314], [8.511, 8.25, 3.153], [7.899, 4.867, 10.217], [3.442, 4.147, 2.418], [3.174, 9.869, 4.033], [6.004, 2.478, 8.549], [8.646, 5.973, 7.536], [4.54, 0.587, 6.784], [3.958, 8.285, 6.516], [4.047, 6.902, 1.337], [0.57, 8.303, 8.534], [6.323, 9.59, 4.958], [10.613, 7.451, 1.99], [10.253, 3.623, 6.231], [0.983, 0.077, 10.108], [6.894, 0.693, 10.107], [2.129, 9.96, 7.383], [5.826, 4.054, 0.645], [6.973, 0.808, 2.448], [4.654, 1.386, 1.094], [9.76, 6.712, 10.339], [3.46, 0.928, 8.94], [8.613, 1.374, 4.774], [0.917, 4.829, 2.802], [2.872, 1.414, 5.206], [2.843, 8.043, 9.359], [8.971, 5.652, 1.872], [1.645, 6.407, 0.312], [9.208, 9.08, 5.704], [0.56, 0.809, 6.133], [5.277, 9.235, 2.499], [6.945, 7.407, 5.945], [8.761, 3.848, 3.951], [6.059, 5.175, 6.921], [8.69, 9.134, 8.211], [6.045, 9.052, 7.909], [3.435, 4.657, 9.967], [1.001, 7.996, 6.049], [2.183, 0.911, 2.274], [4.571, 7.003, 3.916], [9.804, 0.73, 8.287], [9.82, 6.03, 4.827], [9.184, 1.539, 0.026], [3.148, 6.129, 7.549], [7.544, 3.343, 6.167], [7.985, 3.104, 1.653], [5.818, 1.876, 4.763], [6.2, 3.762, 3.243], [0.443, 9.801, 3.769], [1.281, 2.483, 8.049], [2.324, 9.093, 1.172], [9.745, 9.161, 0.478], [7.384, 9.163, 0.604], [7.127, 5.875, 3.898], [6.84, 6.851, 1.628], [10.579, 4.031, 0.074]], "Ta": [[2.347, 7.961, 7.403], [7.424, 2.268, 3.592], [1.493, 0.712, 3.94], [9.402, 5.209, 9.002], [0.214, 5.491, 1.216], [2.503, 1.227, 7.159], [5.967, 10.4, 1.15], [10.592, 4.106, 4.405], [8.622, 7.663, 1.368], [7.489, 9.356, 6.636], [3.7, 6.497, 10.222], [7.089, 4.822, 1.96]], "Zr": [[9.119, 1.982, 6.662], [7.951, 5.329, 5.691], [6.452, 7.743, 3.774], [10.54, 9.663, 7.143], [2.826, 0.345, 0.318], [3.256, 5.302, 3.98], [7.497, 2.891, 10.127], [10.597, 7.863, 4.145], [1.999, 4.41, 7.286], [5.358, 7.015, 7.356]]}}, "structure_relaxed_by_dft": {"cubic_cell_side_angstrom": 10.569, "positions_angstrom": {"Hf": [[0.886, 8.306, 10.48], [8.673, 10.311, 9.859], [5.379, 0.394, 8.606], [3.285, 8.197, 2.752], [3.882, 3.296, 0.699], [5.393, 3.105, 6.383], [4.674, 0.04, 4.924], [0.302, 2.087, 9.768]], "O": [[8.963, 3.23, 8.611], [4.669, 9.853, 10.329], [0.585, 5.282, 8.341], [0.531, 2.397, 3.942], [1.933, 7.088, 3.677], [2.12, 2.348, 0.122], [3.508, 3.016, 7.278], [7.348, 0.556, 7.051], [5.357, 6.673, 9.233], [4.282, 4.195, 5.135], [1.672, 4.678, 5.415], [8.467, 8.2, 3.145], [7.875, 4.86, 10.225], [3.418, 4.171, 2.317], [3.081, 9.791, 4.009], [5.972, 2.449, 8.518], [8.508, 5.96, 7.539], [4.573, 0.746, 6.769], [4.018, 8.393, 6.397], [4.073, 6.884, 1.304], [0.62, 8.244, 8.465], [6.347, 9.508, 4.94], [0.01, 7.419, 1.966], [9.877, 3.767, 6.195], [0.968, 0.048, 10.029], [6.85, 0.68, 10.074], [2.148, 9.966, 7.366], [5.793, 4.046, 0.627], [6.992, 0.752, 2.407], [4.633, 1.389, 1.079], [9.721, 6.704, 10.29], [3.431, 0.948, 8.906], [8.605, 1.305, 4.73], [0.951, 4.803, 2.816], [2.87, 1.382, 5.198], [2.878, 8.027, 9.29], [8.951, 5.629, 1.879], [1.671, 6.391, 0.307], [9.187, 9.004, 5.692], [0.545, 0.833, 6.126], [5.227, 9.187, 2.558], [6.942, 7.346, 5.918], [8.716, 3.824, 3.85], [5.99, 5.069, 6.807], [8.679, 9.074, 8.19], [6.02, 9.007, 7.882], [3.371, 4.647, 9.773], [1.047, 8.014, 5.985], [2.145, 0.947, 2.248], [4.534, 6.9, 3.916], [9.751, 0.742, 8.268], [9.763, 6.031, 4.778], [9.14, 1.536, 0.058], [3.254, 6.205, 7.423], [7.407, 3.204, 5.989], [7.929, 3.043, 1.65], [5.733, 1.71, 4.65], [6.149, 3.699, 3.244], [0.376, 9.793, 3.725], [1.216, 2.559, 7.977], [2.31, 9.044, 1.187], [9.69, 9.131, 0.51], [7.321, 9.071, 0.581], [7.114, 5.798, 3.902], [6.792, 6.797, 1.654], [10.539, 4.035, 0.041]], "Ta": [[2.405, 8.025, 7.317], [7.39, 2.217, 3.581], [1.475, 0.714, 3.922], [9.335, 5.189, 8.97], [0.253, 5.474, 1.224], [2.479, 1.304, 7.138], [5.93, 10.325, 1.17], [10.529, 4.136, 4.424], [8.577, 7.618, 1.35], [7.47, 9.276, 6.613], [3.72, 6.488, 10.136], [7.084, 4.779, 2.003]], "Zr": [[9.044, 1.944, 6.611], [7.929, 5.207, 5.698], [6.431, 7.662, 3.765], [10.499, 9.617, 7.134], [2.801, 0.344, 0.321], [3.184, 5.221, 3.958], [7.405, 2.889, 10.078], [10.525, 7.848, 4.124], [2.109, 4.486, 7.412], [5.359, 6.925, 7.271]]}}, "run_times": ["melt and quench on the learned potential PET-MAD-S 1.6 (with VASP's single points, to correct its pressure), 6 runs (96 to 99 atoms): 5,385 to 12,243 s each on 4 vCPUs (AMD EPYC, Intel Xeon).", "r²SCAN+rVV10 relaxation in VASP, 6 runs (96 to 99 atoms): 619 to 966 s each on 16 vCPUs (AMD EPYC, Intel Xeon).", "r²SCAN response to a field in VASP, 4 runs (99 atoms): 1,092 to 3,848 s each on 16 vCPUs (AMD EPYC, Intel Xeon).", "r²SCAN+rVV10 force constants in VASP, 4 runs (99 atoms): 466 to 1,033 s each on 16 vCPUs (AMD EPYC, Intel Xeon).", "r²SCAN+rVV10 elastic constants in VASP, 5 runs (99 atoms): 820 to 2,060 s each on 16 vCPUs (AMD EPYC, Intel Xeon).", "HSE06 levels in VASP, 4 runs (99 atoms): 171 to 573 s each on 16 vCPUs (AMD EPYC, Intel Xeon).", "r²SCAN optical spectrum in VASP, 4 runs (99 atoms): 911 to 1,386 s each on 16 vCPUs (AMD EPYC).", "r²SCAN+rVV10 elastic constants in VASP, with no result: 812 s on 16 vCPUs (Intel Xeon)."]}